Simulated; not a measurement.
{"what": "The passage of one Cl₂ molecule from the gas through monolayer h-BN with a triangular 16-atom hole (ten B and six N) whose 12 rim atoms are replaced by O.", "series": ["Gases through monolayer h-BN with a triangular 16-atom hole (ten B and six N) whose 12 rim atoms are replaced by O (the gas changes)", "Cl₂ through openings in monolayer h-BN (the opening changes)"], "method": "Plane-wave PAW DFT in VASP 6.6.1, with Gaussian smearing of 0.01 eV, and a correction of the energy for the cell's dipole. Structures, and every value that names no other method, are from r²SCAN+rVV10 on Γ alone, at its own lattice constant. Structures, paths and vibrations are on quicker settings (450 eV, coarser grids and softer datasets), and the values under energies are single points at 500 eV. At each minimum and top the next lower total moment was tried too. So was the next higher, if the free guest and the empty sheet have that much, if moments were opposed, or if the gap for turning a spin was under 1.2 eV. Where a low-lying state had two or more unpaired electrons on separate atoms, one start with those opposed was tried as well. The values of HSE06+D3(BJ), rev-vdW-DF2, RPBE+D3(0) are single points at those structures, from r²SCAN+rVV10's lowest spin state and any of another total within 0.4 eV, and not their own minima or saddles. D3 is added by the library dftd3, with no three-body term. The periodic cell is neutral, with one guest, and the sheet free-standing, with no substrate or field. Spin is collinear, with no spin–orbit coupling. Energies are static, with no zero-point or thermal terms, except where they say so.", "search": "The learned potential PET-MAD-S 1.6 proposed the structures. It relaxed the gas from 36 random places and turns within the sheet, each at a fixed height and within 4.0 Å of the defect's middle, and from ten above it. From 2 of the lowest of those in which the gas and the sheet stayed whole, it pulled the gas out to both sides, which gave 2 whole ways through. r²SCAN+rVV10 followed the lowest 2 unlike ones from end to end, by our own optimiser: each image was relaxed across the path, with a spring to its proposed place, and the saddles of any highest humps were then converged with no spring. A saddle's order was tested only in the gas's own vibrations. Minima were relaxed in r²SCAN+rVV10 with every atom free and the cell fixed. No way was tried on which the gas comes out in pieces or changes atoms with the sheet, and reactions weren't searched for, so a lower route or minimum may exist.", "lab_check": "This kind missed four of its five marks against measurements, in r²SCAN+rVV10, one of them only for want of two rates. The barriers out of bilayer silica's cage for Ar, Kr and Xe are 1% under, 11% over and 22% over those that we infer from release temperatures on Ru (Zhong et al., Adv. Funct. Mater. 29, 1806583), so their rise from Ar to Xe is 57% too steep. Ten wells on graphene are 19% deeper in all than values scaled from graphite's, and neon's twice as deep. Three wells' heights are within 4%. Of twelve measured limits on rates through perfect sheets, ten are met, and for two we have no rate. We found no measured barrier for a known vacancy, boundary or hole, so those are unchecked.", "known_errors": "The search can miss a lower path or minimum. Eight random cases were searched again, harder and from another seed: seven gave the same within 2 meV, and one a top 16% higher. In cells 1.8 times as large, three cases on graphene and h-BN had tops and wells within 7%. The other functionals are at the main one's lattice constant, so part of their spread is strain. In graphene and h-BN, RPBE gains about 0.8 eV for each Å by which the sheet's bonds lengthen in all, which can be most of a low barrier, and rev-vdW-DF2 a third of that. On the chalcogenides that turns the relaxations' noise into up to 0.01 eV, or all of helium's well. ", "definitions": "Energies count from the free, relaxed gas and the empty sheet, unless they say otherwise. The path runs from above the sheet to below it. A height is that of the gas's centre of mass over the sheet's middle plane, as that lies about the opening. A well is a minimum in which the gas is whole, and none of its atoms lies within 1.2 times their covalent radii's sum of one of the sheet's. A minimum that fails that test counts as bonded, but for a noble gas's. The energy that is simply called the well's is that of the lowest before the path's first hump, or where the faces are alike or, as here, a flat sheet buckles by under 0.3 Å, of any deeper one after its last, whose mirror image would come first. One within the opening is any between the first and last humps, and can lie outside the sheet. The contacts are the shortest, and the tightest for the atoms' covalent radii, and needn't be whole shells. An element's widening is the mean move, away from the gas and within the sheet's plane, of its atom that is nearest to the gas and any up to 0.3 Å further. A tilt is the angle of the molecule's axis from the upward normal.", "empty_sheet": {"cell": "B54O12N46", "lattice_constant_A": 2.498, "faces_are_alike": false, "widest_straight_channel_radius_to_the_nuclei_A": 3.88, "buckling_A": 0.17, "cell_moment_muB": 0, "gap_between_the_cells_levels_at_Γ_eV": {"r²SCAN+rVV10": 5.56, "HSE06+D3(BJ)": 6.05}, "about": "This is the lowest form that was found from starts near the plain cut. One whose atoms have hopped to other sites could be lower.", "largest_move_as_the_opening_relaxed_A": 0.14}, "free_gas": {"bonds_A": ["Cl–Cl 1.980"], "moment_muB": 0}, "outcome": "In r²SCAN+rVV10 the path's images show no hump of over 0.02 eV, so no saddle was climbed.", "energies": {"well_over_the_free_gas_eV": {"r²SCAN+rVV10": -0.257, "HSE06+D3(BJ)": -0.227, "rev-vdW-DF2": -0.237, "RPBE+D3(0)": -0.201}}, "agreement": {"well_over_the_free_gas": "The 4 functionals span 0.056 eV (22% of r²SCAN+rVV10's value), and agree on the sign."}, "well": {"height_A": -0.01, "from_the_axis_A": 0.12, "tilt_degrees": 90, "own_bonds_A": ["Cl–Cl 1.991"], "closest_contacts_A": ["Cl to O 2.95", "Cl to O 2.95"], "bader_charge_e": -0.02, "largest_move_of_a_sheet_atom_A": 0.04, "cell_moment_muB": 0, "gap_between_the_cells_levels_at_Γ_eV": {"r²SCAN+rVV10": 3.59, "HSE06+D3(BJ)": 4.92}}, "path": {"about": "In r²SCAN+rVV10 on the quicker settings, with the smearing's entropy. Here energies count from the first image, in which the gas is already near the sheet, at about -0.04 eV from the free gas. The images include the saddles that were climbed. The others are only roughly relaxed, on springs, and can lie a few per cent over those. Of two humps that mirror each other only one was climbed.", "images_height_A": [3.61, 3.1, 2.58, 2.06, 1.54, 1.03, 0.52, 0.0, -0.52, -1.04, -1.55, -2.07, -2.59, -3.11, -3.62], "images_eV": [0.0, -0.02, -0.05, -0.09, -0.14, -0.17, -0.2, -0.21, -0.2, -0.17, -0.14, -0.09, -0.05, -0.02, 0.0], "images_tilt_degrees": [89, 88, 88, 89, 89, 88, 90, 90, 90, 89, 88, 88, 88, 88, 90], "other_paths_tops_eV": [-0.09]}, "structures": {"about": "Cartesian positions in Å, from r²SCAN+rVV10, of the guest and then of 30 of the sheet's atoms about its way.", "cell": [[19.986, 0.0, 0.0], [-9.993, 17.309, 0.0], [0.0, 0.0, 14.0]], "empty": ["B -2.45 4.35 -0.03", "O -1.22 3.69 -0.04", "B 2.54 -4.30 -0.05", "N 3.77 -5.04 -0.01", "O 2.58 -2.90 -0.06", "O 3.81 -0.78 -0.06", "B 0.00 4.35 -0.02", "O 1.22 3.69 -0.04", "N 0.00 5.79 0.02", "B 5.02 -4.33 0.02", "B 3.76 -2.17 -0.04", "N 5.01 -2.89 0.01", "B 4.99 -0.05 -0.04", "N 6.25 -0.75 0.00", "O 5.03 1.33 -0.06", "B 2.45 4.35 -0.03", "O 3.66 3.69 -0.05", "N -3.77 -5.04 0.01", "N -5.01 -2.89 0.03", "B -4.99 -0.05 -0.02", "O -3.81 -0.78 -0.04", "O -5.03 1.33 -0.04", "B -1.28 -6.40 -0.05", "B -2.54 -4.30 -0.03", "O -1.36 -5.02 -0.05", "B -3.76 -2.17 -0.02", "O -2.58 -2.90 -0.04", "O -3.66 3.69 -0.05", "B 1.28 -6.40 -0.05", "O 1.36 -5.02 -0.07"], "well": ["Cl 0.39 -0.92 -0.06", "Cl -0.60 0.80 -0.05", "B -2.45 4.35 -0.04", "O -1.23 3.69 -0.06", "B 2.54 -4.30 -0.05", "N 3.77 -5.04 0.00", "O 2.58 -2.91 -0.07", "O 3.81 -0.78 -0.07", "B 0.00 4.35 -0.03", "O 1.23 3.69 -0.06", "N 0.00 5.79 0.03", "B 5.02 -4.33 0.04", "B 3.77 -2.17 -0.04", "N 5.01 -2.90 0.02", "B 4.99 -0.05 -0.05", "N 6.25 -0.75 0.00", "O 5.03 1.33 -0.07", "B 2.45 4.35 -0.04", "O 3.66 3.69 -0.07", "N -3.78 -5.04 0.00", "N -5.01 -2.90 0.03", "B -4.99 -0.05 -0.04", "O -3.81 -0.78 -0.06", "O -5.03 1.33 -0.07", "B -1.28 -6.40 -0.06", "B -2.54 -4.30 -0.05", "O -1.36 -5.02 -0.07", "B -3.77 -2.17 -0.04", "O -2.58 -2.90 -0.07", "O -3.66 3.69 -0.06", "B 1.28 -6.41 -0.06", "O 1.36 -5.02 -0.07"]}, "run_times": ["r²SCAN+rVV10 relaxations of the perfect sheet's unit in VASP, at eight lattice constants (2 atoms): 412 s on 8 vCPUs (AMD EPYC).", "starting structures, relaxed by the learned potential PET-MAD-S 1.6, 2 runs (112 atoms): 98 to 314 s each on 4 vCPUs (AMD EPYC).", "r²SCAN+rVV10 relaxation in VASP, with any trials of other spin states, 6 runs (112 to 114 atoms): 1,023 to 11,978 s each on 16 vCPUs (AMD EPYC, Intel Xeon).", "r²SCAN+rVV10 relaxation in VASP, with any trials of other spin states (2 atoms): 203 s on 8 vCPUs (Intel Xeon).", "a search for resting places and paths, by the learned potential PET-MAD-S 1.6 (114 atoms): 560 s on 8 vCPUs (AMD EPYC).", "r²SCAN+rVV10 relaxation of one image across its path, in VASP, 36 runs (114 atoms): 428 to 1,321 s each on 16 vCPUs (AMD EPYC, Intel Xeon).", "r²SCAN+rVV10 search for a saddle in VASP, with the guest's vibrations and any trials of other spin states there, 3 runs (114 atoms): 2,536 to 4,122 s each on 16 vCPUs (AMD EPYC, Intel Xeon).", "single points in VASP, with any trials of other spin states, by r²SCAN+rVV10, rev-vdW-DF2, RPBE+D3(0), 2 runs (112 to 114 atoms): 1,114 to 2,081 s each on 16 vCPUs (AMD EPYC).", "single points in VASP, with any trials of other spin states, by r²SCAN+rVV10, HSE06+D3(BJ), 2 runs (112 to 114 atoms): 1,207 to 1,352 s each on 32 vCPUs (AMD EPYC, Intel Xeon).", "the guest's vibrations by finite differences, in r²SCAN+rVV10, in VASP (2 atoms): 453 s on 8 vCPUs (AMD EPYC).", "single points in VASP, with any trials of other spin states, by r²SCAN+rVV10, rev-vdW-DF2, RPBE+D3(0) (2 atoms): 239 s on 8 vCPUs (AMD EPYC).", "single points in VASP, with any trials of other spin states, by r²SCAN+rVV10, HSE06+D3(BJ) (2 atoms): 185 s on 8 vCPUs (AMD EPYC).", "single points in VASP, with any trials of other spin states, by r²SCAN+rVV10 (2 atoms): 56 s on 8 vCPUs (AMD EPYC)."]}